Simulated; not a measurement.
{"formula": "TaCoSn", "space_group": "F-43m", "property": "surface energy and band edges", "of": {"face": "(1 1 0)", "termination": "TaCoSn, with TaCoSn at 2.09 Å beneath it as cut"}, "method": {"name": "r²SCAN on a slab, with HSE06 for the band edges that are marked so", "program": "dft", "known_error": "In our tests on ten faces, ionisation energies were on average 0.4 eV off in HSE06 and 0.8 in r²SCAN, and up to 1.1 and 1.7 too low (MgO), and seven faces' affinities 0.3 and 0.4 eV off on average, and up to 0.9 and 1.2; the surface energy is untested."}, "notes": ["The slab has no spin, so any moment that Co would take up at the face is left out.", "The band edges are the crystal's own, and leave out the face's states in the gap.", "The cut breaks 16.1 Ta–Sn (2.96 Å), 8.1 Co–Sn (2.56 Å) and 8.1 Ta–Co (2.56 Å) bonds per nm², for the two new faces together.", "The slab is bare and stoichiometric. A learned potential (PET-OMat) chose its cut and starting positions, from which r²SCAN relaxed it, with its middle held. A reconstruction may have been missed.", "The values leave out spin–orbit coupling.", "The remaining notes are on the crystal's structure and ground state.", "In an intermetallic compound, boride, carbide or silicide of a transition metal, the gap in r²SCAN can be too wide as well as too narrow."], "structure": {"cell": {"a": 5.919}, "sites": [["Ta", "4a", 0, 0, 0], ["Co", "4c", 0.25, 0.25, 0.25], ["Sn", "4b", 0.5, 0.5, 0.5]], "relaxed_in": "r²SCAN", "starting_structure": "a calculated one from the Materials Cloud three-dimensional crystals database, as copied in the data set Massive Atomic Diversity", "slab": {"atoms": 30, "thickness_A": 20.9, "surface_cell": {"a": 4.19, "b": 5.92, "gamma": 90.0}}}, "values": {"surface_energy_J_per_m2": 2.42, "ionisation_energy_eV": 4.91, "electron_affinity_eV": 3.7, "ionisation_energy_hse06_eV": 5.15, "electron_affinity_hse06_eV": 3.62, "gap_at_face_eV": 0.16, "filled_surface_states_above_valence_top_eV": 0.33, "empty_surface_states_below_conduction_bottom_eV": 0.73, "tensile_surface_stress_averaged_over_directions_N_per_m": 2.0, "outer_atoms_move_out_from_slab_middle_A": {"Ta": -0.16, "Co": -0.14, "Sn": 0.23}}, "ground_state": {"method": "r²SCAN", "program": "dft", "energy_above_hull_meV_per_atom": 0, "magnetic_order": "none"}, "run_times": {"this_property": ["The learned potential PET-OMat, first guess at the structure, which DFT may not use (3 atoms): 10 s on 4 vCPUs (AMD EPYC).", "The learned potential PET-OMat, screening and relaxations of candidate slabs, 4 runs (at most 128 atoms): from 27 s (1 face) to 99 s (7 faces) on 16 vCPUs, summing to 3.4 min.", "r²SCAN single point, 13 runs: from 8 s (3 atoms, 200 k-points) to 1.8 min (3 atoms, 3,848 k-points) on 4 vCPUs (AMD EPYC), summing to 9.4 min.", "r²SCAN single point, 18 runs: from 23 s (42 atoms, 16 k-points, cell with vacuum) to 7.0 min (72 atoms, 56 k-points, cell with vacuum) on 16 vCPUs (AMD EPYC), summing to 39 min.", "r²SCAN relaxation in a fixed cell, 10 runs (cell with vacuum): from 29 s (27 atoms, 16 k-points, 6 steps) to 6.1 min (72 atoms, 25 k-points, 6 steps) on 16 vCPUs (AMD EPYC), summing to 18 min.", "r²SCAN relaxation in a fixed cell (21 atoms, 12 k-points, cell with vacuum, 7 steps): 75 s on 4 vCPUs (AMD EPYC).", "r²SCAN single point with band energies, 2 runs (cell with vacuum): 52 s (30 atoms, 35 k-points, bands at 33 k-points) and 1.8 min (42 atoms, 100 k-points, bands at 28 k-points) on 16 vCPUs (AMD EPYC).", "r²SCAN single point with band energies, 2 runs (3 atoms, bands at 1 k-point): 6 s (7×7×7 k-mesh) and 6 s (5×5×5 k-mesh) on 4 vCPUs (AMD EPYC).", "HSE06 single point with band energies (3 atoms, 7×7×7 k-mesh, bands at 4 k-points): 13 s on 16 vCPUs (Intel Xeon 6975P-C).", "HSE06 single point, 3 runs (cell with vacuum): from 7.1 min (21 atoms, 12 k-points) to 47 min (30 atoms, 16 k-points) on 16 vCPUs (AMD EPYC), summing to 88 min.", "HSE06 single point (54 atoms, 9 k-points, cell with vacuum): 8.3 min on 16 vCPUs (AMD EPYC).", "Together these used 43 vCPU-hours.", "These runs were for 7 cuts of its faces together."]}}